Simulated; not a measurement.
{"formula": "Sc5NiAl4", "space_group": "P4/mmm", "property": "Bader charges", "method": {"name": "r²SCAN, with Bader's analysis of the density", "program": "our DFT code", "known_error": "In our tests on over 100 crystals, our DFT code's and VASP's mean charges of an element differed by 0.01 e in the median, and by about 0.3 e at most, in perchlorates, where our DFT code's match a calculation with all the electrons."}, "notes": ["Sites are numbered by element in the order of the structure's list, and are given only where an element's atoms differ by 0.05 e or more.", "A Bader charge is not an oxidation state: in a salt it's usually smaller, and in an alloy it also counts how the atoms share the space.", "Our own script averages the atoms' charges, and gives any maximum of the density on a bond between two like atoms of a non-metal or metalloid to those atoms.", "Electrons between the atoms, as in an electride, count as an atom's unless the density has a maximum there."], "structure": {"cell": {"a": 3.301, "c": 16.945}, "sites": [["Sc", "1a", 0, 0, 0], ["Sc", "2g", 0, 0, 0.2063], ["Sc", "2g", 0, 0, 0.4128], ["Ni", "1d", 0.5, 0.5, 0.5], ["Al", "2h", 0.5, 0.5, 0.1031], ["Al", "2h", 0.5, 0.5, 0.3093]], "relaxed_in": "r²SCAN", "starting_structure": "a calculated one from the Alexandria database"}, "values": {"mean_charges_e": {"Sc": 1.33, "Ni": -1.66, "Al": -1.25}, "charges_of_unlike_sites_e": {"Sc1": 1.27, "Sc2": 1.28, "Sc3": 1.41, "Al1": -1.28, "Al2": -1.22}, "mean_basin_volumes_Å3": {"Sc": 12.2, "Ni": 22.2, "Al": 25.3}}, "ground_state": {"method": "r²SCAN", "program": "our DFT code", "energy_above_hull_meV_per_atom": 46, "magnetic_order": "none"}, "run_times": {"this_property": ["Our DFT code, r²SCAN single point with Bader charges (10 atoms, 484 k-points): 24 s on 4 vCPUs (AMD EPYC)."]}}